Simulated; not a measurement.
{"material": "amorphous C₉₅H₅ at 3.457 g/cm³", "nominal_atomic_percent": {"C": 95.0, "H": 5.0}, "how_its_cells_were_made": "Learned potentials (NEPs) cooled 6 melts of about 104 atoms (starting temperature 4000 K) at 35 to 560 K/ps, at the stated density. Of several coolings of each, the amorphous one of lowest energy was annealed by the learned potential PET-MAD. The amorphous ones were 6 from NEP89. VASP, in r²SCAN+rVV10 without spin, then relaxed each glass's atoms at 0 K. Springs hindered gas molecules from forming while it was hot. The density is an input. So fast a quench leaves far more dangling bonds than a real film has, and the composition may really crystallise or unmix.", "cell": "Number 3 of 6. One cell's values scatter about the glass's.", "atoms_in_the_cell": {"C": 99, "H": 6}, "structure": {"method": "A learned potential's quench, last relaxed in r²SCAN+rVV10 by our DFT code.", "cubic_cell_side_angstrom": 8.311, "positions_angstrom": {"C": [[3.19, 2.96, 3.13], [0.97, 2.2, 3.72], [6.66, 6.52, 8.22], [3.94, 6.81, 4.15], [0.44, 7.18, 2.41], [3.96, 7.91, 3.13], [4.89, 2.15, 6.66], [3.01, 0.36, 5.95], [5.87, 0.34, 1.17], [4.52, 3.72, 4.98], [0.6, 7.19, 0.13], [3.5, 5.46, 3.52], [8.0, 6.0, 0.44], [7.98, 8.3, 0.25], [7.22, 1.12, 4.82], [1.0, 3.69, 3.92], [8.27, 3.06, 6.35], [2.6, 0.41, 3.18], [1.96, 4.03, 5.03], [2.92, 7.4, 5.09], [5.5, 0.85, 6.7], [5.13, 1.68, 3.9], [8.31, 4.57, 8.17], [1.89, 2.79, 0.92], [5.27, 6.88, 6.13], [3.33, 4.15, 4.21], [4.23, 5.91, 6.52], [6.38, 8.11, 2.53], [4.54, 8.15, 6.66], [2.96, 1.76, 5.28], [4.25, 6.14, 8.02], [6.04, 3.03, 6.37], [1.87, 7.81, 4.14], [3.29, 3.81, 6.97], [2.34, 3.01, 6.04], [5.27, 0.27, 3.49], [1.29, 6.65, 3.52], [5.18, 6.15, 1.85], [4.04, 7.22, 1.84], [5.52, 5.77, 0.42], [5.82, 4.32, 0.08], [8.17, 4.53, 6.61], [7.8, 6.1, 1.95], [0.18, 1.31, 0.22], [6.52, 2.24, 3.99], [6.43, 6.57, 2.59], [8.15, 4.76, 2.5], [4.38, 8.31, 0.89], [3.96, 2.76, 7.77], [5.14, 2.57, 1.61], [7.21, 3.74, 0.5], [6.43, 6.2, 4.11], [0.98, 7.17, 7.02], [6.8, 1.06, 6.21], [7.25, 2.28, 0.11], [1.45, 4.46, 2.61], [6.06, 3.5, 4.79], [2.66, 6.47, 1.54], [6.67, 6.49, 6.74], [4.49, 5.03, 2.47], [2.41, 1.8, 3.82], [7.19, 2.36, 2.52], [1.05, 1.62, 1.42], [4.04, 7.62, 7.96], [4.67, 3.49, 0.62], [6.31, 1.79, 1.28], [6.72, 7.93, 0.28], [0.49, 5.93, 4.53], [2.33, 4.77, 7.74], [1.08, 5.15, 5.73], [1.16, 1.32, 7.37], [3.27, 0.94, 0.97], [5.28, 6.77, 4.72], [4.49, 2.39, 2.78], [7.15, 2.31, 6.9], [1.83, 5.88, 6.74], [1.24, 2.72, 6.97], [3.0, 2.01, 0.24], [7.74, 7.0, 4.83], [5.79, 4.3, 6.91], [2.51, 3.6, 1.96], [4.44, 4.49, 6.29], [7.86, 7.21, 6.27], [1.31, 3.75, 8.18], [6.86, 5.1, 6.24], [0.17, 1.61, 2.63], [1.72, 0.22, 6.78], [7.72, 0.02, 4.25], [8.14, 4.7, 3.98], [2.94, 6.35, 6.06], [3.14, 5.46, 0.48], [3.68, 4.38, 1.36], [6.81, 4.8, 4.7], [7.31, 3.73, 1.97], [7.91, 0.11, 2.83], [1.51, 7.43, 1.32], [4.33, 2.21, 5.22], [2.22, 5.75, 2.82], [2.07, 0.51, 1.7]], "H": [[5.23, 4.37, 2.86], [2.96, 7.7, 7.91], [1.13, 0.09, 4.66], [0.0, 2.77, 5.32], [7.6, 0.02, 6.49], [5.58, 8.07, 4.49]]}}, "density": {"method": "It's an input.", "g_per_cm3": 3.46}, "pressure": {"method": "The static pressure at that density, in r²SCAN+rVV10 by our DFT code.", "known_error": "It was within 1.5 GPa of VASP's in 19 films. It depends on the quench, and isn't a prediction of a deposited film's stress.", "caution": "Some of these results are doubtful; see the notes after them.", "gpa": 33.3, "notes_on_the_results": {"caution": ["At this density the quenched network is strongly compressed, so the values below aren't those of a film that is free of stress."]}}, "thermal_conductivity": {"method": "Calculated by the harmonic theory of Allen and Feldman, in r²SCAN+rVV10 without spin, by our plane-wave PAW DFT code. That relaxed the cell's atoms again at its volume, to 0.003 eV/Å, and found its force constants by perturbation theory, at 500 eV and the k-point (¼, ¼, ¼). They were interpolated to 4×4×4 wavevectors. The long-ranged forces of the Born charges are left out in this cell, where the filled and empty levels at that k-point, which may be a defect's, lie within 0.5 eV, and the levels there are smeared by 0.05 eV. A mode's diffusivity sums its couplings to the others by the heat flux, and we gave that sum's delta function a Gaussian's standard deviation of 3.3 meV, which is four spacings of the lower half of the modes. The modes have Bose–Einstein statistics, and the structure is frozen at every temperature. Anharmonicity, the long free paths of sound waves, any electrons' heat and a film's interfaces are left out.", "known_error": "It failed its check, and can read far too low. For 17 films of silicon nitride, silicon and carbon at room temperature, it gave a median 0.7 of the measured value, and 0.4 to 1.0 for eight in ten. It told them apart no better than one constant does. Hydrogenated silicon came out at a third of the measured value, and a bulk diamond-like carbon at under a tenth. Three carbon films read 0.8 to 1.5 at room temperature, and 0.4 to 0.9 at 100 K.", "cautions": ["Some of these results are doubtful; see the notes after them."], "at_300_k_w_per_m_k": 2.7, "along_x_y_and_z_at_300_k_w_per_m_k": [2.63, 2.79, 2.66], "by_temperature_w_per_m_k": {"100 K": 0.482, "150 K": 1.02, "200 K": 1.61, "250 K": 2.18, "300 K": 2.7, "400 K": 3.5, "500 K": 4.06, "600 K": 4.44}, "notes_on_the_results": {"cautions": ["In this cell, halving or doubling the Gaussian changes the value at 300 K by 23%.", "In this cell, halving or doubling the Gaussian changes the value at 100 K by 62%."]}}, "run_times": ["r²SCAN+rVV10 relaxation, perturbation theory and Allen–Feldman sums in our DFT code (105 atoms): 279 s on 16 vCPUs (AMD EPYC)."]}